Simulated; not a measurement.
{"formula": "CaAlSiH", "space_group": "P3m1", "property": "Pockels effect", "method": {"name": "r²SCAN perturbation theory for χ⁽²⁾, the Raman tensors, the Born charges and the vibrations at Γ, in a clamped cell at 0 K and at low optical frequency", "program": "The DFT code, with our own scripts for combining those by Veithen, Gonze and Ghosez's formula", "known_error": "In our tests on three crystals whose gaps in r²SCAN are under 1.5 eV, CdSe's r was 0.9 times the measured one, GaAs's 1.4 times, and CuCl's had the wrong sign."}, "notes": ["r is in Voigt's notation, with x along a and z along c. Symmetry gives the entries that aren't listed, and all change sign in the inverted crystal.", "Each largest value is over all polarisations of the light and directions of the field. The field's sense, which isn't given, is the one that makes r positive, and its parts' signs follow that.", "A field E changes the refractive index n by −n³rE/2."], "structure": {"cell": {"a": 4.126, "c": 4.732}, "sites": [["Ca", "1a", 0, 0, 0], ["Al", "1b", "1/3", "2/3", 0.4578], ["Si", "1c", "2/3", "1/3", 0.5671], ["H", "1b", "1/3", "2/3", 0.0916]], "relaxed_in": "r²SCAN", "starting_structure": "a calculated one from the Materials Project"}, "values": {"largest_r_pm_per_V": 8.87, "largest_n3r_pm_per_V": 315, "largest_n3r_over_the_permittivity_along_the_field_pm_per_V": 15.0, "of_the_largest_r": {"light_polarised": "along c", "field": "along c", "electrons_part_pm_per_V": 9.6, "ions_part_pm_per_V": -0.73, "clamped_permittivity_along_the_field": 21.0, "vibrations_that_give_most": [{"frequency_cm-1": 180, "part_pm_per_V": -1.76, "kinetic_energy": "49% on Ca and 49% on Si"}, {"frequency_cm-1": 1308, "part_pm_per_V": 0.75, "kinetic_energy": "98% on H"}, {"frequency_cm-1": 264, "part_pm_per_V": 0.28, "kinetic_energy": "68% on Al and 22% on Si"}]}, "r_pm_per_V": {"r33": -8.87, "r51": -0.61, "r22": 0.35, "r13": -0.17}, "electrons_parts_pm_per_V": {"r33": -9.6, "r51": -1.41, "r22": -0.4, "r13": -1.19}, "ions_parts_pm_per_V": {"r33": 0.73, "r51": 0.8, "r22": 0.75, "r13": 1.03}, "refractive_indices_for_light_polarised": {"across c": 3.572, "along c": 3.288}}, "ground_state": {"method": "r²SCAN", "program": "dft", "energy_above_hull_meV_per_atom": 5, "magnetic_order": "none"}, "notes_on_the_results": {"notes": ["The electrons' response keeps r²SCAN's own gap, which is about 0.8 eV on its k-mesh, though a mesh can miss the band edges. The cell is clamped, as above its acoustic resonances, so the part that a piezoelectric strain adds is left out.", "The product n³r is largest for about the same light and field as r.", "The ratio of n³r to the clamped permittivity along the field is largest for about the same light and field as r.", "The remaining notes are on the crystal's structure and ground state.", "At its size, the gap in r²SCAN is typically 20 to 40% too narrow, by our tests, and can be under half the real one."]}, "run_times": {"this_property": ["r²SCAN DFPT Raman tensors and χ⁽²⁾ with their ground state (4 atoms, 180 k-points, 900-point k-mesh for the density and further k-points of its own for the field's response): 92 s on 16 vCPUs (AMD EPYC).", "r²SCAN DFPT Γ-point phonons, permittivity and Born charges with their ground state (4 atoms, 448 k-points, 1,584-point k-mesh for the density and further k-points of its own for the field's response): 21 s on 16 vCPUs (AMD EPYC).", "Together these used 30 vCPU-minutes."]}}